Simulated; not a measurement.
{"formula": "Ru4RhPt", "space_group": "C2/m", "property": "orbital make-up of the electronic states", "method": {"name": "r²SCAN, with Löwdin's projections of the states", "program": "our DFT code", "known_error": "In our tests on 61 crystals, our DFT code and VASP agreed within 0.05 eV on a centre and 1 point on a share nine times in ten, but another choice of orbitals often changes a share by 10 to 60% of itself, and typically moves a centre by 0.1 eV, or by 0.3 for an early metal's d and 0.7 for a metal's p."}, "notes": ["Our DFT code projects the states on free atoms' orbitals, made orthogonal by Löwdin's method, and our own script averages over energy, so counts and shares are approximate.", "A shell's centre is the mean energy of the middle 80% of its filled states, over all its element's atoms, and its marks are the means around their 10% and 90% points. Its count includes its share of the bonds, so a formally empty shell has one too.", "Energies are from the Fermi level, and states are counted down to −12 eV. A shell may have gaps between its marks, so its centre is a mean and needn't be a level. Weight in a distant band can pull a mark far out, and the centre too.", "Densities of states are of both spins, and are converged to about 5%, except beside narrow peaks and in dips. Those at the Fermi level are averaged over about 0.1 eV, so beside a steep edge they take in its tail.", "The rest of the states lies in shells that aren't named, such as most elements' outer s, or in no orbital, as between the atoms. Most metals' empty p shells aren't projected on, so their neighbours' counts and shares take in part of that weight.", "These states are calculated without spin–orbit coupling, which would split Pt 5d."], "values": {"filled_shells": {"Ru 4d": {"electrons_per_atom": 7.1, "centre_eV": -3.07, "lower_mark_eV": -5.8, "upper_mark_eV": -0.7}, "Rh 4d": {"electrons_per_atom": 8.1, "centre_eV": -3.12, "lower_mark_eV": -5.7, "upper_mark_eV": -0.7}, "Pt 5d": {"electrons_per_atom": 8.8, "centre_eV": -4.28, "lower_mark_eV": -6.1, "upper_mark_eV": -1.3}}, "states_at_the_fermi_level_per_eV_per_atom": 0.92, "mean_states_per_eV_per_atom_in_ranges_from_the_fermi_level": {"−1.5 to 0 eV": 1.13, "−0.3 to 0 eV": 1.01, "0 to 0.3 eV": 0.82, "0 to 1.5 eV": 1.16}, "shares_at_the_fermi_level_percent": {"Ru 4d": 67, "Rh 4d": 17, "Pt 5d": 9, "the rest": 7}, "states_at_the_fermi_level_per_eV_per_atom_of_its_element": {"Ru 4d": 0.93, "Rh 4d": 0.93, "Pt 5d": 0.52}}, "structure": {"cell": {"a": 4.647, "b": 8.147, "c": 4.647, "beta": 109.15}, "sites": [["Ru", "4g", 0, 0.3246, 0], ["Ru", "4h", 0, 0.1724, 0.5], ["Rh", "2a", 0, 0, 0], ["Pt", "2d", 0, 0.5, 0.5]], "relaxed_in": "r²SCAN", "starting_structure": "a calculated one from the Alexandria database"}, "ground_state": {"method": "r²SCAN", "program": "our DFT code", "energy_above_hull_meV_per_atom": 53, "magnetic_order": "none"}, "notes_on_the_results": {"notes": ["Within 1.5 eV of the Fermi level the density of states, per eV and atom and averaged over about 0.1 eV, is highest (1.57) at +1.15 eV. Within 1.5 eV of the Fermi level it is lowest (0.79) at +0.35 eV."]}, "run_times": {"this_property": ["Our DFT code, r²SCAN single point with density of states (6 atoms, 648 k-points, 4,335-point k-mesh for the density of states): 25 s on 16 vCPUs (AMD EPYC)."]}}